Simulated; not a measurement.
{"formula": "MgCu2", "space_group": "Fd-3m", "property": "relaxed structure and ground state", "method": {"name": "revPBE", "program": "dft", "in_general": "The crystal is relaxed with density functional theory in a plane-wave PAW code, using revPBE, a GGA functional, with spin. DFT starts from a learned potential's guess (PET-MAD or PET-OMat) where that lies near the starting structure, and from the starting structure too where the guess goes far. A few collinear magnetic orders are tried wherever a moment survives, and the relaxation keeps the starting symmetry unless such an order lowers it. All this is at 0 K, for perfectly ordered crystals, without zero-point energy, spin–orbit coupling, a Hubbard U or long-range dispersion forces."}, "structure": {"origin_choice": 2, "cell": {"a": 7.104}, "sites": [["Mg", "8a", 0.125, 0.125, 0.125], ["Cu", "16d", 0.5, 0.5, 0.5]], "relaxed_in": "revPBE", "starting_structure": "a measured one from the Crystallography Open Database", "before_relaxation": {"space_group": "Fd-3m", "origin_choice": 2, "cell": {"a": 7.021}, "sites": [["Mg", "8a", 0.125, 0.125, 0.125], ["Cu", "16d", 0.5, 0.5, 0.5]]}}, "values": {"volume_Å3_per_atom": 14.94, "density_g_per_cm3": 5.61, "formation_energy_eV_per_atom": -0.145, "band_gap_eV": 0.0, "magnetic_order": "none"}, "measured": ["Measured at an unlisted temperature: a = 7.021 Å (Zeitschrift für Metallkunde 43, 396, 1952; COD 1524810). The relaxed volume is 3.6% larger."], "notes_on_the_results": {"notes": ["Relaxed MgCu₂: space group Fd-3m, 6 atoms in the primitive cell, 14.94 Å³ per atom, 5.61 g/cm³", "Neighbours: Mg has 12 Cu at 2.95 Å and 4 Mg at 3.08 Å. Cu has 6 Cu at 2.51 Å and 6 Mg at 2.95 Å [icosahedron].", "Formation energy: −0.145 eV per atom, from hcp Mg (space group P6_3/mmc) and fcc Cu (space group Fm-3m).", "Magnetism: no moments. No lower state came from starting with parallel spins.", "Band gap (revPBE): none, so it is a metal. The density of states at the Fermi level, averaged over about 0.1 eV, is 0.41 per eV per atom."]}, "run_times": {"this_calculation": ["revPBE single point, 5 runs (6 atoms): from 3 s (7×7×7 k-mesh, light settings) to 7 s (7×7×7 k-mesh, spin-polarised, light settings) on 4 vCPUs (AMD EPYC), summing to 27 s.", "revPBE relaxation (6 atoms, 432 k-points, 5 steps): 14 s on 4 vCPUs (AMD EPYC).", "revPBE single point with band energies (6 atoms, 8×8×8 k-mesh, bands at 96 k-points): 8 s on 4 vCPUs (AMD EPYC).", "Together these used 3.3 vCPU-minutes."]}}